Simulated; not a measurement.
{"film": "amorphous In–Zn oxide (In:Zn = 5:1)", "defect": "one added H", "method": "Plane-wave PAW DFT in VASP 6.6.1, with the potentials In_d, Ga_d_GW, Zn, O and H, at 450 eV, in a periodic amorphous cell of about 72 metal atoms, made self-consistent at the one k-point (¼, ¼, ¼). Each run begins with a rough one in PBEsol, which in a charged cell gives a BRMIX warning, as it starts from neutral atoms. Every run is a single point at a structure that r²SCAN relaxed in our DFT code, in a cell that a learned potential had quenched. A defect's structure is a minimum from a search about one site. It needn't be the lowest there, nor its charge the stable one. The cell has one defect for about 100 O, and a uniform background cancels any charge. Its O are matched to the perfect film's by the least movement, which also names any vacant site, and a distance from the defect is from the nearest of that site and its H. The O K edge is the absorption of X-rays by one O's 1s electron, in the dipole approximation, as the mean of three polarisations. The cell is made self-consistent, without spin, with a whole 1s electron or half of one taken from that O and from the cell, in the meta-GGA r²SCAN or LAK. With that density held, the empty levels are found at four special k-points. A line's energy is its level, plus the cost in total energy of the whole hole in the same functional, plus one constant for each method, which puts crystalline ZnO's highest peak at 537.6 eV, the median of seven published spectra, which span 1.1 eV. Lines are Gaussians, 1 eV wide at half height, and there are no vibrations or excitations of a second electron. Everything is for 528 to 548 eV. The edge is where the cross-section first reaches 0.25 Mb, the mean energy is weighted by it, and a peak is a maximum that stands out by 3% of the highest. An initial-state shift is the depth of r²SCAN's 1s level with no hole, less the mean in the perfect cell. For that, the levels of the half of the atoms that lie furthest from the defect are aligned with the perfect cell's. The O is the hydroxyl's, or at a vacancy the one within 4 Å whose level the vacancy changes most, up or down. It's compared with the O at the same site of the perfect film. A film's spectrum would be the mean over all its O. The initial-state shifts aren't corrected for the charged defect's periodic images or background. In, Ga and Zn count as bonded to O within 2.65, 2.35 and 2.5 Å, and to H within 2.45, 2.2 and 2.25, and H to O within 1.3.", "film's_making": "The film is modelled by 7 cubic, periodic and stoichiometric cells of 174 atoms, with no surface and no hydrogen of their own. A learned potential cooled each from a melt, at 30 K/ps from 1,900 to 700 K, at no pressure. Most compositions were cooled more slowly, but those like this one then tend to crystallise. 1 more of this film's cells was dropped for beginning to crystallise. r²SCAN relaxed the cells to zero pressure, though a cube keeps a shear stress of about 1 GPa, and aged them: it put a vacancy (neutral, and +2) or a proton at each O, or a hydride beside each metal atom, relaxed, undid that and relaxed again, and kept any form that was over 0.04 eV lower with no O–O or metal–metal bond. A wider search can still find lower ones. A sputtered or ALD film isn't made so, and its structure may differ.", "known_errors": "At three sites in r²SCAN with a whole hole, a 3×3×3 mesh in place of the four k-points changed the cross-section by 1% on average, and moved the edge and peaks by at most 0.1 eV, though a faint peak can come or go. No larger cell was tried, and no second code has repeated a spectrum.", "lab_check": "Six measured peaks of crystalline β-Ga₂O₃, In₂O₃ and Mg(OH)₂ were compared with our nearest ones. On the scale that we had fixed beforehand, from the highest peaks of ZnO and MgO, r²SCAN's with a whole hole were 1.0 eV off on average, or 30% of the peaks' spacing, which misses our bar of 15%. That matched different peaks of MgO, so after seeing the spectra we set the scale here on ZnO alone. On it the miss is 0.5 eV (15%) with a whole hole in either functional, which is no fresh test. Half a hole does as well on the oxides, but gives no separate first peak in the hydroxide. The heights weren't checked, and we found no measured spectrum of a film like these or of a defect.", "series": "O K edges: added H atoms in amorphous In–Zn oxide (In:Zn = 5:1)", "cell": {"name": "cell 4, site 96", "atoms_with_no_defect": "In60 Zn12 O102", "side_Å": 13.25, "film's_density_g/cm³": 6.63}, "charge": "+1", "hydrogen_is": "a hydroxyl", "atoms_within_4_Å_of_the_defect_or_described_below,_by_their_numbers_in_this_cell,_xyz_in_Å": "H 174: 0.00 0.00 0.00; O 103: 0.39 -0.12 -0.94; O 133: -0.46 0.32 1.48; O 114: -0.11 2.42 -0.65; In 48: -1.16 1.15 -1.99; In 50: 1.46 -2.09 -0.61; In 44: 1.83 1.67 -0.91; In 31: 1.54 0.49 2.25; Zn 71: -2.35 -1.53 -0.48; O 96: 1.97 -1.50 1.41; O 120: -0.58 -2.74 -0.73; In 18: -0.98 2.41 1.66; O 132: 2.87 0.95 0.71; O 94: -2.88 0.16 -1.34; In 39: -0.89 -1.25 2.94; O 145: -2.26 -2.00 1.41; O 153: 3.27 -1.16 -1.20; O 127: 1.00 2.58 2.66; O 137: 2.30 1.39 -2.89; O 95: 1.35 -2.11 -3.08", "about_this_form": ["The film doesn't go back once this defect is undone, so its changes include a lasting rearrangement."], "O": "atom 103", "is": "a hydroxyl's O", "neighbours_(and_how_many_O_each_metal_has)": "In at 2.26 Å (5 O), In at 2.26 Å (6 O), In at 2.30 Å (5 O); H at 1.020 Å", "from_the_defect_Å": 1.02, "in_the_perfect_film": "Zn at 2.03 Å (5 O), In at 2.20 Å (5 O), In at 2.23 Å (5 O), In at 2.32 Å (6 O)", "moved_from_there_Å": 0.26, "initial-state_shift_in_r²SCAN_eV": 0.43, "of_which_the_change_from_the_perfect_film_eV": 0.76, "absorption_in_the_perfect_film": {"cross-section_in_Mb_at_every_0.5_eV_from_528_eV": {"r²SCAN, whole hole": "0.00 0.00 0.00 0.01 0.04 0.11 0.22 0.40 0.61 0.85 0.93 0.75 0.64 0.60 0.57 0.64 0.70 0.66 0.67 0.71 0.75 0.79 0.77 0.70 0.59 0.48 0.40 0.36 0.39 0.42 0.40 0.39 0.37 0.32 0.28 0.25 0.23 0.24 0.27 0.30 0.34", "r²SCAN, half a hole": "0.00 0.00 0.01 0.04 0.09 0.17 0.29 0.42 0.64 0.90 0.93 0.79 0.74 0.68 0.69 0.79 0.77 0.76 0.81 0.87 0.91 0.94 0.95 0.88 0.73 0.58 0.48 0.47 0.52 0.52 0.51 0.50 0.44 0.37 0.32 0.28 0.27 0.29 0.32 0.36 0.38", "LAK, whole hole": "0.00 0.00 0.00 0.01 0.04 0.11 0.23 0.40 0.60 0.83 0.89 0.72 0.62 0.59 0.55 0.62 0.68 0.65 0.67 0.69 0.72 0.75 0.73 0.67 0.57 0.46 0.39 0.35 0.37 0.41 0.40 0.39 0.36 0.31 0.26 0.24 0.23 0.24 0.27 0.30 0.34"}, "peaks_in_eV_(and_Mb)": {"r²SCAN, whole hole": "532.8 (0.94), 535.9 (0.70), 538.6 (0.80), 542.5 (0.42)", "r²SCAN, half a hole": "532.8 (0.95), 535.6 (0.79), 538.9 (0.95), 542.2 (0.53)", "LAK, whole hole": "532.8 (0.91), 535.9 (0.68), 538.5 (0.75), 542.6 (0.41)"}, "edge_eV": {"r²SCAN, whole hole": 531.08, "r²SCAN, half a hole": 530.85, "LAK, whole hole": 531.07}, "mean_energy_eV": {"r²SCAN, whole hole": 538.04, "r²SCAN, half a hole": 538.16, "LAK, whole hole": 538.04}}, "absorption_with_the_defect": {"cross-section_in_Mb_at_every_0.5_eV_from_528_eV": {"r²SCAN, whole hole": "0.00 0.00 0.00 0.00 0.00 0.00 0.01 0.03 0.08 0.17 0.31 0.53 0.72 0.69 0.54 0.52 0.57 0.65 0.84 0.92 0.91 1.10 1.33 1.34 1.23 0.99 0.77 0.65 0.54 0.41 0.31 0.26 0.25 0.28 0.32 0.34 0.34 0.30 0.27 0.29 0.32", "r²SCAN, half a hole": "0.00 0.00 0.00 0.00 0.00 0.01 0.03 0.07 0.13 0.21 0.35 0.57 0.72 0.63 0.51 0.49 0.50 0.62 0.78 0.78 0.73 0.83 1.04 1.18 1.25 1.27 1.24 1.21 1.11 0.83 0.57 0.42 0.38 0.38 0.39 0.41 0.39 0.33 0.32 0.35 0.37", "LAK, whole hole": "0.00 0.00 0.00 0.00 0.00 0.00 0.01 0.02 0.07 0.15 0.27 0.47 0.68 0.70 0.57 0.53 0.58 0.63 0.78 0.91 0.95 1.12 1.30 1.28 1.19 0.98 0.76 0.63 0.54 0.42 0.33 0.27 0.25 0.27 0.30 0.33 0.34 0.31 0.27 0.28 0.32"}, "peaks_in_eV_(and_Mb)": {"r²SCAN, whole hole": "534.2 (0.74), 539.2 (1.35), 545.8 (0.34)", "r²SCAN, half a hole": "534.0 (0.72), 537.2 (0.80), 540.4 (1.27)", "LAK, whole hole": "534.3 (0.73), 539.1 (1.31), 545.9 (0.34)"}, "edge_eV": {"r²SCAN, whole hole": 532.8, "r²SCAN, half a hole": 532.68, "LAK, whole hole": 532.93}, "mean_energy_eV": {"r²SCAN, whole hole": 539.23, "r²SCAN, half a hole": 539.75, "LAK, whole hole": 539.27}}, "change_from_the_perfect_film_eV": {"edge": {"r²SCAN, whole hole": 1.72, "r²SCAN, half a hole": 1.82, "LAK, whole hole": 1.85}, "mean energy": {"r²SCAN, whole hole": 1.19, "r²SCAN, half a hole": 1.59, "LAK, whole hole": 1.23}}, "run_times": ["r²SCAN ground state, with core levels and field gradients, in VASP, 2 runs (174 to 175 atoms): 543 to 573 s each on 16 vCPUs (AMD EPYC, Intel Xeon).", "r²SCAN single point with a core hole, and its absorption at that density, in VASP, 2 runs (174 to 175 atoms): 1,630 to 2,816 s each on 16 vCPUs (AMD EPYC).", "r²SCAN single point with half a core hole, and its absorption at that density, in VASP, 2 runs (174 to 175 atoms): 1,393 to 1,537 s each on 16 vCPUs (AMD EPYC, Intel Xeon).", "LAK single point with a core hole, and its absorption at that density, in VASP, 2 runs (174 to 175 atoms): 2,931 to 3,108 s each on 16 vCPUs (AMD EPYC).", "LAK ground state, with core levels and field gradients, in VASP, 2 runs (174 to 175 atoms): 756 to 880 s each on 16 vCPUs (AMD EPYC, Intel Xeon)."]}